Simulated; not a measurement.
{"material": "Al₃Sc(111) on TiSi₂(010) (C49 structure)", "family": "metal films on silicides and a germanide", "design": {"metal": "Al3Sc(111)", "substrate": "C49-TiSi2(010)"}, "interface": "Al₃Sc(111) on TiSi₂(010) (C49 structure)", "metal_structure": "L1₂", "model": "A clean film on a clean face, at 0 K. It is strained to a common cell with at least six of its atoms to a layer, and never to a smaller one or a multiple of that, even where the two lattices match, so it usually meets the face at many different sites. The work of adhesion is the work to part them, or twice the metal's surface energy if that is less. The contact angle follows from it by the Young–Dupré equation.", "method": "r²SCAN+rVV10 with PAW at 450 eV, in the DFT code. The learned potential PET-MAD searched for the face's reconstruction and the film's placing, and DFT relaxed the lowest that it found, with the ceramic's lower half held and the film's outer layers rigid. There is no dipole correction. Each material's crystal and surface energy, and an insulator's band edges, were calculated once beforehand, and aren't among this design's timed runs.", "check_against_measurements": {"summary": "No measurement of wetting was found for these crystals, so the values are unchecked. On insulating oxides and halides, the same method's changes were 0.73 J/m² off, against 0.84 for predicting none.", "properties": {}}, "warnings": ["The film is perfectly ordered, and none of its elements is let gather at a face. Its contact angle is only formal.", "To fit the cell, the film is strained by over 7% in one direction, far more than a thick film would hold. The work to part is that strained film's, while the metal's surface energy, which sets the contact angle and caps the work of adhesion, is the unstrained one."], "work_of_adhesion_J_per_m2": 2.47, "work_to_part_J_per_m2": 2.47, "work_to_part_before_sides_relax_J_per_m2": 2.93, "work_to_part_by_PET_MAD_J_per_m2": 2.21, "contact_angle_degrees": 50, "metal_surface_energy_J_per_m2": 1.5, "ceramic_surface_energy_mean_of_both_faces_J_per_m2": 2.02, "first_layer_above_highest_ceramic_atom_angstrom": 1.52, "first_layer_to_nearest_ceramic_atom": {"Al–Si": {"least_angstrom": 2.43, "mean_angstrom": 2.54}, "Al–Ti": {"least_angstrom": 2.84, "mean_angstrom": 3.05}, "Sc–Si": {"least_angstrom": 2.61, "mean_angstrom": 2.67}, "Sc–Ti": {"least_angstrom": 3.05, "mean_angstrom": 3.19}}, "in_the_top_angstrom_of_a_cell_of_the_bare_face": "1 Si and 1 Ti", "area_angstrom2": 112.9, "film_principal_strains": [0.0572, -0.0738], "angle_as_laid_between_film_shortest_in_plane_bond_and_face_shortest_repeat_degrees": 26.8, "k_mesh": [3, 3, 1], "crystals": ["TiSi₂ is indexed in Cmcm, with a = 3.521 Å, b = 13.469 Å, c = 3.562 Å, as DFT relaxed it. It started from the Materials Project's entry mp-1077503, which PET-MAD relaxed first.", "Al₃Sc is indexed in Pm-3m, with a = 4.079 Å, as DFT relaxed it. It started from the Materials Project's entry mp-2121, which PET-MAD relaxed first."], "structure_relaxed_by_PET_MAD": {"cell_angstrom": [[10.564, 0.0, 0.0], [0.0, 10.687, 0.0], [0.0, 0.0, 32.126]], "elements": ["Si", "Si", "Si", "Si", "Si", "Si", "Si", "Si", "Si", "Ti", "Ti", "Ti", "Ti", "Ti", "Ti", "Ti", "Ti", "Ti", "Si", "Si", "Si", "Si", "Si", "Si", "Si", "Si", "Si", "Si", "Si", "Si", "Si", "Si", "Si", "Si", "Si", "Si", "Ti", "Ti", "Ti", "Ti", "Ti", "Ti", "Ti", "Ti", "Ti", "Si", "Si", "Si", "Si", "Si", "Si", "Si", "Si", "Si", "Si", "Si", "Si", "Si", "Si", "Si", "Si", "Si", "Si", "Ti", "Ti", "Ti", "Ti", "Ti", "Ti", "Ti", "Ti", "Ti", "Si", "Si", "Si", "Si", "Si", "Si", "Si", "Si", "Si", "Si", "Si", "Si", "Si", "Si", "Si", "Si", "Si", "Si", "Ti", "Ti", "Ti", "Ti", "Ti", "Ti", "Ti", "Ti", "Ti", "Si", "Si", "Si", "Si", "Si", "Si", "Si", "Si", "Si", "Al", "Al", "Al", "Al", "Al", "Al", "Al", "Al", "Al", "Al", "Al", "Al", "Sc", "Sc", "Sc", "Sc", "Al", "Al", "Al", "Al", "Al", "Al", "Al", "Al", "Al", "Al", "Al", "Al", "Sc", "Sc", "Sc", "Sc", "Al", "Al", "Al", "Al", "Al", "Al", "Al", "Al", "Al", "Al", "Al", "Al", "Sc", "Sc", "Sc", "Sc", "Al", "Al", "Al", "Al", "Al", "Al", "Al", "Al", "Al", "Al", "Al", "Al", "Sc", "Sc", "Sc", "Sc"], "positions_angstrom": [[10.559, 0.886, 5.5], [10.559, 4.448, 5.5], [10.559, 8.01, 5.5], [3.516, 0.886, 5.5], [3.516, 4.448, 5.5], [3.516, 8.01, 5.5], [7.037, 0.886, 5.5], [7.037, 4.448, 5.5], [7.037, 8.01, 5.5], [1.756, 2.667, 5.985], [1.756, 6.23, 5.985], [1.756, 9.792, 5.985], [5.278, 2.667, 5.985], [5.278, 6.23, 5.985], [5.278, 9.792, 5.985], [8.799, 2.667, 5.985], [8.799, 6.23, 5.985], [8.799, 9.792, 5.985], [1.758, 0.888, 7.952], [1.758, 4.451, 7.952], [1.758, 8.013, 7.952], [5.279, 0.888, 7.952], [5.279, 4.451, 7.952], [5.279, 8.013, 7.952], [8.801, 0.888, 7.952], [8.801, 4.451, 7.952], [8.801, 8.013, 7.952], [10.562, 2.67, 7.958], [10.562, 6.232, 7.958], [10.562, 9.795, 7.958], [3.519, 2.67, 7.958], [3.519, 6.232, 7.958], [3.519, 9.795, 7.958], [7.04, 2.67, 7.958], [7.04, 6.232, 7.958], [7.04, 9.795, 7.958], [10.563, 0.89, 9.954], [10.563, 4.452, 9.954], [10.563, 8.015, 9.954], [3.52, 0.89, 9.954], [3.52, 4.452, 9.954], [3.52, 8.015, 9.954], [7.042, 0.89, 9.954], [7.042, 4.452, 9.954], [7.042, 8.015, 9.954], [1.761, 2.672, 10.545], [1.761, 6.234, 10.545], [1.761, 9.797, 10.545], [5.282, 2.672, 10.545], [5.282, 6.234, 10.545], [5.282, 9.797, 10.545], [8.804, 2.672, 10.545], [8.804, 6.234, 10.545], [8.804, 9.797, 10.545], [1.764, 0.9, 12.132], [1.764, 4.442, 12.132], [1.749, 8.014, 12.134], [5.295, 0.89, 12.136], [5.295, 4.452, 12.136], [5.286, 8.014, 12.132], [8.798, 0.896, 12.134], [8.798, 4.446, 12.134], [8.812, 8.015, 12.128], [10.559, 2.671, 12.761], [10.558, 6.208, 12.74], [10.558, 9.821, 12.741], [3.549, 2.671, 12.749], [3.52, 6.221, 12.713], [3.52, 9.808, 12.713], [7.045, 2.671, 12.754], [7.055, 6.236, 12.746], [7.054, 9.792, 12.746], [10.565, 0.912, 14.76], [10.565, 4.436, 14.76], [10.561, 8.017, 14.668], [3.553, 0.894, 14.732], [3.553, 4.454, 14.733], [3.49, 8.017, 14.669], [7.042, 0.884, 14.758], [7.042, 4.462, 14.758], [7.059, 8.017, 14.724], [1.791, 2.674, 14.737], [1.762, 6.204, 14.72], [1.762, 9.832, 14.722], [5.307, 2.675, 14.788], [5.274, 6.257, 14.715], [5.274, 9.776, 14.715], [8.782, 2.674, 14.791], [8.811, 6.228, 14.768], [8.811, 9.807, 14.768], [1.827, 0.948, 16.727], [1.825, 4.394, 16.727], [1.702, 8.014, 16.584], [5.318, 0.752, 16.74], [5.32, 4.589, 16.742], [5.166, 8.013, 16.648], [8.779, 0.918, 16.765], [8.781, 4.423, 16.766], [8.895, 8.014, 16.756], [10.625, 2.669, 17.347], [10.636, 6.172, 17.228], [10.634, 9.86, 17.222], [3.769, 2.672, 17.48], [3.391, 6.297, 17.409], [3.391, 9.731, 17.413], [6.777, 2.67, 17.864], [7.041, 6.39, 17.33], [7.04, 9.64, 17.328], [15.449, 12.05, 19.518], [10.174, 9.235, 19.639], [15.724, 17.315, 19.232], [10.606, 15.071, 19.152], [15.726, 9.399, 19.232], [10.172, 17.474, 19.648], [15.45, 14.662, 19.519], [10.605, 11.641, 19.152], [13.087, 10.704, 19.56], [7.678, 8.011, 19.442], [13.089, 16.007, 19.557], [8.734, 13.356, 19.282], [7.603, 10.868, 19.599], [13.07, 8.012, 19.513], [7.598, 15.842, 19.601], [12.782, 13.356, 19.648], [8.628, 12.035, 21.92], [13.888, 9.345, 21.89], [8.571, 17.358, 21.886], [13.887, 14.69, 21.904], [8.574, 9.35, 21.886], [13.888, 17.364, 21.891], [8.631, 14.675, 21.921], [13.889, 12.021, 21.905], [5.915, 10.692, 21.879], [11.228, 8.01, 21.892], [5.916, 16.017, 21.883], [11.194, 13.353, 21.934], [11.245, 10.686, 21.895], [5.935, 8.012, 21.817], [11.246, 16.023, 21.896], [6.0, 13.356, 21.894], [6.867, 9.347, 24.271], [12.149, 17.363, 24.271], [6.867, 14.691, 24.271], [12.149, 12.019, 24.271], [6.867, 12.019, 24.271], [12.149, 9.347, 24.271], [6.867, 17.362, 24.271], [12.149, 14.691, 24.271], [9.508, 10.683, 24.271], [14.79, 8.011, 24.271], [9.508, 16.027, 24.271], [14.79, 13.355, 24.271], [14.79, 10.683, 24.271], [9.508, 8.011, 24.271], [14.79, 16.027, 24.271], [9.508, 13.355, 24.271], [15.671, 12.019, 26.626], [10.389, 9.347, 26.626], [15.671, 17.362, 26.626], [10.389, 14.691, 26.626], [15.671, 9.347, 26.626], [10.389, 17.363, 26.626], [15.671, 14.691, 26.626], [10.389, 12.019, 26.626], [13.03, 10.683, 26.626], [7.748, 8.011, 26.626], [13.03, 16.027, 26.626], [7.748, 13.355, 26.626], [7.748, 10.683, 26.626], [13.03, 8.011, 26.626], [7.748, 16.027, 26.626], [13.03, 13.355, 26.626]]}, "structure_relaxed_by_DFT": {"cell_angstrom": [[10.564, 0.0, 0.0], [0.0, 10.687, 0.0], [0.0, 0.0, 32.126]], "elements": ["Si", "Si", "Si", "Si", "Si", "Si", "Si", "Si", "Si", "Ti", "Ti", "Ti", "Ti", "Ti", "Ti", "Ti", "Ti", "Ti", "Si", "Si", "Si", "Si", "Si", "Si", "Si", "Si", "Si", "Si", "Si", "Si", "Si", "Si", "Si", "Si", "Si", "Si", "Ti", "Ti", "Ti", "Ti", "Ti", "Ti", "Ti", "Ti", "Ti", "Si", "Si", "Si", "Si", "Si", "Si", "Si", "Si", "Si", "Si", "Si", "Si", "Si", "Si", "Si", "Si", "Si", "Si", "Ti", "Ti", "Ti", "Ti", "Ti", "Ti", "Ti", "Ti", "Ti", "Si", "Si", "Si", "Si", "Si", "Si", "Si", "Si", "Si", "Si", "Si", "Si", "Si", "Si", "Si", "Si", "Si", "Si", "Ti", "Ti", "Ti", "Ti", "Ti", "Ti", "Ti", "Ti", "Ti", "Si", "Si", "Si", "Si", "Si", "Si", "Si", "Si", "Si", "Al", "Al", "Al", "Al", "Al", "Al", "Al", "Al", "Al", "Al", "Al", "Al", "Sc", "Sc", "Sc", "Sc", "Al", "Al", "Al", "Al", "Al", "Al", "Al", "Al", "Al", "Al", "Al", "Al", "Sc", "Sc", "Sc", "Sc", "Al", "Al", "Al", "Al", "Al", "Al", "Al", "Al", "Al", "Al", "Al", "Al", "Sc", "Sc", "Sc", "Sc", "Al", "Al", "Al", "Al", "Al", "Al", "Al", "Al", "Al", "Al", "Al", "Al", "Sc", "Sc", "Sc", "Sc"], "positions_angstrom": [[10.559, 0.886, 5.5], [10.559, 4.448, 5.5], [10.559, 8.01, 5.5], [3.516, 0.886, 5.5], [3.516, 4.448, 5.5], [3.516, 8.01, 5.5], [7.037, 0.886, 5.5], [7.037, 4.448, 5.5], [7.037, 8.01, 5.5], [1.756, 2.667, 5.985], [1.756, 6.23, 5.985], [1.756, 9.792, 5.985], [5.278, 2.667, 5.985], [5.278, 6.23, 5.985], [5.278, 9.792, 5.985], [8.799, 2.667, 5.985], [8.799, 6.23, 5.985], [8.799, 9.792, 5.985], [1.758, 0.888, 7.952], [1.758, 4.451, 7.952], [1.758, 8.013, 7.952], [5.279, 0.888, 7.952], [5.279, 4.451, 7.952], [5.279, 8.013, 7.952], [8.801, 0.888, 7.952], [8.801, 4.451, 7.952], [8.801, 8.013, 7.952], [10.562, 2.67, 7.958], [10.562, 6.232, 7.958], [10.562, 9.795, 7.958], [3.519, 2.67, 7.958], [3.519, 6.232, 7.958], [3.519, 9.795, 7.958], [7.04, 2.67, 7.958], [7.04, 6.232, 7.958], [7.04, 9.795, 7.958], [10.563, 0.89, 9.954], [10.563, 4.452, 9.954], [10.563, 8.015, 9.954], [3.52, 0.89, 9.954], [3.52, 4.452, 9.954], [3.52, 8.015, 9.954], [7.042, 0.89, 9.954], [7.042, 4.452, 9.954], [7.042, 8.015, 9.954], [1.761, 2.672, 10.545], [1.761, 6.234, 10.545], [1.761, 9.797, 10.545], [5.282, 2.672, 10.545], [5.282, 6.234, 10.545], [5.282, 9.797, 10.545], [8.804, 2.672, 10.545], [8.804, 6.234, 10.545], [8.804, 9.797, 10.545], [1.758, 0.895, 12.134], [1.758, 4.447, 12.134], [1.75, 8.015, 12.133], [5.278, 0.892, 12.139], [5.278, 4.451, 12.14], [5.277, 8.015, 12.137], [8.798, 0.895, 12.136], [8.798, 4.448, 12.136], [8.794, 8.015, 12.128], [10.564, 2.671, 12.725], [10.553, 6.219, 12.701], [10.553, 9.81, 12.701], [3.525, 2.671, 12.727], [3.51, 6.228, 12.686], [3.51, 9.802, 12.685], [7.035, 2.671, 12.713], [7.039, 6.23, 12.705], [7.039, 9.8, 12.705], [10.553, 0.907, 14.738], [10.553, 4.436, 14.738], [10.55, 8.015, 14.659], [3.542, 0.885, 14.733], [3.542, 4.458, 14.733], [3.476, 8.015, 14.684], [7.032, 0.884, 14.746], [7.032, 4.459, 14.746], [7.032, 8.015, 14.708], [1.784, 2.671, 14.734], [1.752, 6.21, 14.713], [1.752, 9.82, 14.712], [5.299, 2.671, 14.778], [5.262, 6.25, 14.701], [5.262, 9.78, 14.701], [8.772, 2.671, 14.754], [8.795, 6.222, 14.731], [8.795, 9.808, 14.731], [1.805, 0.934, 16.713], [1.805, 4.408, 16.713], [1.652, 8.016, 16.593], [5.327, 0.758, 16.714], [5.326, 4.585, 16.715], [5.148, 8.015, 16.609], [8.775, 0.937, 16.714], [8.775, 4.406, 16.714], [8.871, 8.015, 16.677], [10.614, 2.671, 17.303], [10.561, 6.165, 17.208], [10.56, 9.865, 17.206], [3.759, 2.671, 17.465], [3.406, 6.28, 17.426], [3.407, 9.751, 17.428], [6.786, 2.67, 17.902], [7.032, 6.423, 17.359], [7.032, 9.606, 17.358], [15.475, 12.047, 19.463], [10.243, 9.227, 19.64], [15.758, 17.315, 19.194], [10.646, 15.084, 19.086], [15.758, 9.398, 19.196], [10.242, 17.484, 19.644], [15.476, 14.666, 19.464], [10.645, 11.629, 19.085], [13.1, 10.706, 19.552], [7.724, 8.013, 19.397], [13.101, 16.006, 19.55], [8.796, 13.357, 19.273], [7.631, 10.882, 19.548], [13.151, 8.013, 19.501], [7.63, 15.831, 19.55], [12.811, 13.356, 19.623], [8.634, 12.03, 21.917], [13.891, 9.345, 21.9], [8.579, 17.358, 21.86], [13.901, 14.69, 21.887], [8.58, 9.353, 21.859], [13.891, 17.367, 21.9], [8.635, 14.681, 21.916], [13.901, 12.022, 21.887], [5.932, 10.692, 21.841], [11.271, 8.012, 21.898], [5.932, 16.02, 21.842], [11.18, 13.356, 21.899], [11.26, 10.692, 21.858], [5.945, 8.012, 21.765], [11.26, 16.02, 21.859], [6.013, 13.356, 21.836], [6.866, 9.348, 24.247], [12.148, 17.364, 24.247], [6.866, 14.692, 24.247], [12.148, 12.02, 24.247], [6.866, 12.02, 24.247], [12.148, 9.348, 24.247], [6.866, 17.364, 24.247], [12.148, 14.692, 24.247], [9.507, 10.684, 24.247], [14.789, 8.012, 24.247], [9.507, 16.028, 24.247], [14.789, 13.356, 24.247], [14.789, 10.684, 24.247], [9.507, 8.012, 24.247], [14.789, 16.028, 24.247], [9.507, 13.356, 24.247], [15.669, 12.02, 26.602], [10.387, 9.348, 26.602], [15.669, 17.364, 26.602], [10.387, 14.692, 26.602], [15.669, 9.348, 26.602], [10.387, 17.364, 26.602], [15.669, 14.692, 26.602], [10.387, 12.02, 26.602], [13.028, 10.684, 26.602], [7.746, 8.012, 26.602], [13.028, 16.028, 26.602], [7.746, 13.356, 26.602], [7.746, 10.684, 26.602], [13.028, 8.012, 26.602], [7.746, 16.028, 26.602], [13.028, 13.356, 26.602]]}, "notes_on_the_results": {"warnings": ["The ceramic's highest atom, from which the height is taken, is one Si that stands 0.74 Å higher than the top of the bare face. It needn't have risen alone."]}, "run_times": ["search of a film's placings with PET-MAD (172 atoms): 133 s on 16 vCPUs (AMD EPYC).", "r²SCAN+rVV10 relaxation of a slab, 5 runs (64 to 172 atoms): 80 to 530 s each on 16 vCPUs (AMD EPYC)."]}